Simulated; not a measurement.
{"formula": "Pd4CuSn", "space_group": "C2/m", "property": "optical response and colour of a metal", "method": {"name": "r²SCAN", "program": "dft", "known_error": "In our tests on 21 metals, its reflectance near 633 nm missed the measured one by 4 percentage points in the median, but by 19 to 28 in copper, TiN and AuAl₂, and in an earlier test by 38 in VN."}, "notes": ["The spectrum is that of independent particles, without local fields or spin–orbit coupling. The free electrons' damping isn't calculated, but taken as 0.1 eV. The transitions between bands are smeared by 0.1 eV, and their lifetimes, which would smooth peaks and dips, are left out.", "A reflectance is a flat surface's at normal incidence, and the colour is that of its mirror reflection in daylight. They and ε are means over polarisations. The film is free-standing and has that mean ε, and the sunlight is AM1.5G. The sphere is far smaller than the wavelength, and a value for a range is a mean over photon energy.", "The lowest plasmon is taken as the first energy at which ε₁ rises through zero with an ε₂ under 2, or under 5 if that zero is sharp."], "structure": {"cell": {"a": 8.926, "b": 3.794, "c": 5.668, "beta": 108.48}, "sites": [["Pd", "4i", 0.334, 0, 0.163], ["Pd", "4i", 0.3412, 0, 0.6761], ["Cu", "2a", 0, 0, 0], ["Sn", "2c", 0, 0, 0.5]], "relaxed_in": "r²SCAN", "starting_structure": "a calculated one from the Alexandria database"}, "values": {"unscreened_plasma_energy_of_free_electrons_eV": 6.17, "least_unscreened_plasma_energy_over_polarisations_eV": 5.64, "polarisation_of_plasmon_and_onset": "in the direction in which the crystal conducts best", "lowest_plasmon_eV": null, "interband_onset_eV": null, "reflectance_percent": {"450 nm": 52, "550 nm": 57, "633 nm": 61, "650 nm": 63}, "permittivity_at_633_nm": {"ε1": -7.8, "ε2": 15}, "interband_ε2": {"0.5 eV": 48, "0.75 eV": 30, "1 eV": 25, "1.25 eV": 22, "1.5 eV": 19, "2 eV": 14, "3 eV": 9.7, "5 eV": 5.6}, "plasmonic_quality_−ε1/ε2_at_633_nm": 0.54, "colour_CIELAB": {"L*": 81, "a*": 1, "b*": 5, "C*": 5}, "sunlight_absorbed_by_an_opaque_piece_percent": 33, "daylight_through_a_10_nm_film_percent": 31, "width_of_hyperbolic_range_eV": 0.0, "absorption_of_a_small_sphere_in_water_um2_per_um3": {"400 to 700 nm": 22, "700 to 1350 nm": 5.0}, "mean_interband_ε2_from_800_to_2500_nm": 27}, "ground_state": {"method": "r²SCAN", "program": "dft", "energy_above_hull_meV_per_atom": 53, "magnetic_order": "none"}, "notes_on_the_results": {"notes": ["The free electrons' plasma energy is 6.17 eV (6.5 along b, 6.3 at 3° from a and 5.6 nearly perpendicular to the ab plane). The plasmon is given for light polarised in the direction in which the crystal conducts best. That polarisation's ε₁ first rises through zero at 5.07 eV, but with an ε₂ of 5.7 that is too damped to count as a plasmon. That polarisation has no plasmon up to 24 eV.", "For light polarised in the direction in which the crystal conducts best, the ε₂ of the transitions between bands is already over 1 at 0.3 eV, the lowest energy that is looked at, so no onset is given.", "At 633 nm, depending on the polarisation, the reflectance runs from 58 to 65%, a contrast of 7 points.", "The absorption of a small sphere of it in water has no strong, clear peak between 0.5 and 5 eV, but rises to 70 μm² per μm³ by 5 eV. The sphere's plasmon needs ε₁ near −3.5 and a small ε₂.", "From 6.27 eV to 7.93 eV, ε₁ is negative for one polarisation and positive for another, and that is the widest of several such stretches. But to count as hyperbolic it has to be larger in size than ε₂ in both, and no such range is 0.05 eV wide. Within that stretch it comes nearest at 6.95 eV, where ε is −0.36 + 3.9i along b and 0.35 + 3.7i nearly perpendicular to the bc plane."]}, "run_times": {"this_property": ["r²SCAN single point with independent-particle optics (6 atoms, 672 k-points, 336-point k-mesh for the optics, 103 bands, k·p interpolation between the k-points): 4.3 min on 4 vCPUs (Intel Xeon)."]}}